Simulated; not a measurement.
{"formula": "TiB", "space_group": "Pnma", "property": "dilute substitutional solute", "of": {"solute": "Ba", "on_the_site_of": "Ti"}, "method": {"name": "r²SCAN supercell, relaxed in a fixed cell and corrected for its strain", "program": "dft", "known_error": "In pure non-magnetic metals, plain r²SCAN missed 22 measured heats of solution by 0.13 eV on average and up to 0.5, 32 changes of volume by 0.6 Å³ and up to 3.8, with transition metals' the worst, and 18 bindings with a vacancy by 0.07 eV and up to 0.2, and all three heats at saturation were 0.3 to 0.7 eV too high; no compound was checked."}, "notes": ["One atom of Ba took the place of one of Ti in a supercell of 96 atoms that repeats every 11.0 Å, and the atoms were relaxed in the fixed cell."], "structure": {"cell": {"a": 6.102, "b": 3.048, "c": 4.557}, "sites": [["Ti", "4c", 0.1776, 0.25, 0.1225], ["B", "4c", 0.0301, 0.25, 0.5995]], "relaxed_in": "r²SCAN", "starting_structure": "a measured one from the Crystallography Open Database"}, "values": {"replaces": "Ti", "heat_of_solution_from_its_element_eV": 7.59, "chemical_potential_of_the_replaced_atom_for_that_heat_from_its_element_eV": -0.19, "heat_of_solution_at_saturation_eV": 7.59, "change_of_volume_Å3_per_solute_atom": 11.2}, "ground_state": {"method": "r²SCAN", "program": "dft", "energy_above_hull_meV_per_atom": 0, "magnetic_order": "none"}, "notes_on_the_results": {"notes": ["Its heat of solution on Ti is 7.59 eV, counted from bcc Ba (space group Im-3m). That is for the growth of the host that favours the solute most, with a chemical potential, counted from the element at 0 K, of −0.19 eV for Ti, in equilibrium with solid Ti₃B₄ from the Materials Project. None of the compounds of Ba that were calculated would form first in that growth, so the heat at saturation is the same. The higher the heat at saturation, the less dissolves there. The other elements' sites weren't calculated, and may be cheaper.", "Relaxing moves the nearest atoms: 7 B by 0.09 to 0.40 Å outwards. The Ba ends 0.46 Å off the site, and as nearest neighbours has 7 B at 2.50 to 2.74 Å and 4 Ti at 2.64 to 2.70 Å. By the cell's stress and the host's bulk modulus, each atom of Ba would swell the crystal by 11.2 Å³, or 105% of a mean atom's volume. For the fixed cell's strain, 0.05 eV has been taken off its energy there. For a large misfit, larger cells changed the heats by up to 0.2 eV in our three tests, and may change them by more. This state has no moments, and no run started with one on the solute.", "No site between the atoms was calculated. The cell was relaxed again after the Ba had been pushed 0.3 Å off its place, so that no symmetry could hold it. That gained no more than 0.02 eV. A lower form may still have been missed. Zero-point motion and the entropy of vibrations are left out."]}, "run_times": {"this_property": ["Choice of a supercell: 2 s on 16 vCPUs (Intel Xeon).", "r²SCAN single point, 5 runs: from 7 s (8 atoms, 2,304 k-points) to 6.5 min (96 atoms, 192 k-points) on 16 vCPUs, summing to 10 min.", "r²SCAN relaxation in a fixed cell, 3 runs (96 atoms, 3×3×3 k-mesh): from 93 s (4 steps) to 6.9 min (7 steps) on 16 vCPUs (AMD EPYC), summing to 11 min.", "Together these used 5.7 vCPU-hours.", "Its runs, timed or not, include those on the perfect crystal, but not any shared ones behind its elements' energies and its competing phases."]}}